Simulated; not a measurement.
{"formula": "Ta4Nb3Fe", "space_group": "P4/mmm", "property": "orbital make-up of the electronic states", "method": {"name": "r²SCAN, with Löwdin's projections of the states", "program": "our DFT code", "known_error": "In our tests on 61 crystals, our DFT code and VASP agreed within 0.05 eV on a centre and 1 point on a share nine times in ten, but another choice of orbitals often changes a share by 10 to 60% of itself, and typically moves a centre by 0.1 eV, or by 0.3 for an early metal's d and 0.7 for a metal's p."}, "notes": ["Our DFT code projects the states on free atoms' orbitals, made orthogonal by Löwdin's method, and our own script averages over energy, so counts and shares are approximate.", "A shell's centre is the mean energy of the middle 80% of its filled states, over all its element's atoms, and its marks are the means around their 10% and 90% points. Its count includes its share of the bonds, so a formally empty shell has one too.", "Energies are from the Fermi level, and states are counted down to −12 eV, or −17 for Ta 5d and Nb 4d. A shell may have gaps between its marks, so its centre is a mean and needn't be a level. Weight in a distant band can pull a mark far out, and the centre too.", "Densities of states are of both spins, and are converged to about 5%, except beside narrow peaks and in dips. Those at the Fermi level are averaged over about 0.1 eV, so beside a steep edge they take in its tail.", "The rest of the states lies in shells that aren't named, such as most elements' outer s, or in no orbital, as between the atoms. Most metals' empty p shells aren't projected on, so their neighbours' counts and shares take in part of that weight.", "These states are calculated without spin–orbit coupling, which would split Ta 5d.", "The remaining notes are on the crystal's structure and ground state.", "r²SCAN puts the magnetic metals Cr, Fe and Co too low in energy beside many of their compounds, so one that has been made can seem unstable, most of all where that element is among its competing phases.", "r²SCAN can give a metal moments that are too large, or that the real one lacks, and can choose the wrong order."], "caution": "The crystal's structure or ground state is in some doubt; see the notes after the results.", "values": {"filled_shells": {"Ta 5d": {"electrons_per_atom": 4.0, "centre_eV": -1.88, "lower_mark_eV": -3.8, "upper_mark_eV": -0.4}, "Nb 4d": {"electrons_per_atom": 4.3, "centre_eV": -1.78, "lower_mark_eV": -3.7, "upper_mark_eV": -0.4}, "Fe 3d": {"electrons_per_atom": 6.8, "centre_eV": -2.09, "lower_mark_eV": -3.7, "upper_mark_eV": -0.6}}, "states_at_the_fermi_level_per_eV_per_atom": 1.05, "mean_states_per_eV_per_atom_in_ranges_from_the_fermi_level": {"−1.5 to 0 eV": 1.39, "−0.3 to 0 eV": 1.22, "0 to 0.3 eV": 0.91, "0 to 1.5 eV": 0.66}, "shares_at_the_fermi_level_percent": {"Ta 5d": 41, "Nb 4d": 36, "Fe 3d": 7, "the rest": 15}, "states_at_the_fermi_level_per_eV_per_atom_of_its_element": {"Ta 5d": 0.86, "Nb 4d": 1.01, "Fe 3d": 0.6}}, "structure": {"cell": {"a": 3.242, "c": 13.051}, "sites": [["Ta", "2g", 0, 0, 0.1307], ["Ta", "2g", 0, 0, 0.3864], ["Nb", "1c", 0.5, 0.5, 0], ["Nb", "2h", 0.5, 0.5, 0.2568], ["Fe", "1d", 0.5, 0.5, 0.5]], "relaxed_in": "r²SCAN", "starting_structure": "a calculated one from the Alexandria database"}, "ground_state": {"method": "r²SCAN", "program": "our DFT code", "energy_above_hull_meV_per_atom": 41, "magnetic_order": "ferromagnetic", "kind_of_order_is_decided_in_this_method": false}, "notes_on_the_results": {"notes": ["Within 1.5 eV of the Fermi level the density of states, per eV and atom and averaged over about 0.1 eV, is highest (1.64) at −1.40 eV. It stays above half of that from −2.03 to +0.28 eV, which reaches beyond those 1.5 eV. Within 1.5 eV of the Fermi level it is lowest (0.48) at +1.05 eV.", "The remaining notes are on the crystal's structure and ground state.", "The magnetic order is undecided, since the lowest states are too close to rank with confidence."]}, "run_times": {"this_property": ["Our DFT code, r²SCAN single point with density of states (8 atoms, 363 k-points, 2,000-point k-mesh for the density of states, spin-polarised): 24 s on 16 vCPUs (AMD EPYC)."]}}